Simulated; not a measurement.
{"guest": "Mn", "face": "Mo(110)", "about": "Mn in place of Mo, from the face inwards. That bears on whether it gathers at the face of a growing film of Mo, or is buried in it. The face was cut from the crystal with a = 3.15 Å.", "method": "Plane-wave PAW DFT in VASP 6.6.1, with its usual datasets at 450 eV. rev-vdW-DF2 made the structures, from the proposals of the learned potential PET-MAD. RPBE, BEEF-vdW and r²SCAN+rVV10 are single points on those, with all lengths scaled to each one's own lattice. The face is an ideal one, in a small cell with no other defect, and energies are electronic unless they say otherwise. The slab is Mo48, 11.1 Å thick with its lowest 16 atoms held, in a cell of 0.56 nm² by 24.6 Å. Its k-mesh is 3×3 for structures and 5×5 for energies, which are extrapolated from a Gaussian smearing of 0.2 eV, and have a dipole correction. The guest's runs have spin, starting with a moment on the guest or from another method's orbitals, and rev-vdW-DF2's nonlocal term has its form for spin. Against rev-vdW-DF2's, lengths are +0.9% in RPBE, +0.6% in BEEF-vdW, +0.0% in r²SCAN+rVV10. The guest is counted from a free Mn atom, in the gas, and the atom that it replaces from solid Mo.", "search": "One Mo atom was replaced in each of 3 of its planes. At each site, PET-MAD relaxed 32 starts up to 1.5 Å off the site, and DFT the lowest one or two that stayed within 2.4 Å of it and left the other atoms on theirs. Any structure in which whole planes of the film had slid was set aside, even if lower, since these values are for the unfaulted film. The guest may be lower between the atoms, on top of the face, or where a neighbour has filled the site, none of which is sought here, and nor is any barrier.", "known_errors": ["Our check against measurements, mostly quoted ones, had only lone atoms in pure metals, with no halogen and only two on a lattice site. It added the interstitials' zero-point energies. For the deepest H's energy against the enthalpy of solution in the bulk, in 14 cases (H), rev-vdW-DF2 was off by a mean 0.11 eV (24% of their mean size), and by 21% in the changes between them, which met our mark. The first figure is 42% in RPBE, 52% in BEEF-vdW and 23% in r²SCAN+rVV10. For the face's state against the deepest, beside the enthalpy of segregation, in 15 cases (C, S, Si and H), rev-vdW-DF2 was off by a mean 0.29 eV (23% of their mean size), and by 56% in the changes between them, which missed our mark. The first figure is 25% in RPBE, 25% in BEEF-vdW and 30% in r²SCAN+rVV10. Those on a lattice site were off by 0.70 eV (50%) and 0.75 eV (79%), against measurements that we had marked beforehand as weak.", "In random samples, the differences between a case's states and tops moved by a mean 0.01 eV (1% of their mean size) and at most 0.10 eV, in 174 cases, with two more k-points each way in rev-vdW-DF2. Lone atoms' formation energies then moved by a mean 0.01 eV (1% of their mean size) and at most 0.14 eV, in 171 cases. The Bader charges' grid wasn't tested.", "Our DFT code, a second code with its own datasets, differed on the energies between states and tops by a mean 0.02 eV (1% of their mean size) and at most 0.14 eV, in 122 cases, and in r²SCAN+rVV10 by a mean 0.02 eV (1% of their mean size) and at most 0.15 eV, in 122 cases. It didn't repeat the formation energies.", "On lattice sites, a larger slab moved those differences in rev-vdW-DF2 by a mean 0.11 eV (13% of their mean size) and at most 0.53 eV, in 18 cases, and the formation energies by a mean 0.09 eV (5% of their mean size) and at most 0.59 eV, in 20 cases.", "Between the atoms, a larger slab moved those differences in rev-vdW-DF2 by a mean 0.08 eV (4% of their mean size) and at most 0.37 eV, in 9 cases, and the formation energies by a mean 0.05 eV (4% of their mean size) and at most 0.20 eV, in 9 cases.", "With three times the starts, on the same potential, 1 of 119 states and 1 of 15 tops were new or over 0.05 eV lower."], "sites": [{"site_under_the_outermost_atoms_Å": 0.0, "the_guest_lies": "in the site", "formation_energy_eV": {"rev-vdW-DF2": -3.86, "RPBE": -3.3, "BEEF-vdW": -3.41, "r²SCAN+rVV10": -3.69, "range": "0.56 eV, 16% of their mean size", "signs": "agree"}, "energy_over_that_at_4.4_Å_eV": {"rev-vdW-DF2": -0.47, "RPBE": -0.5, "BEEF-vdW": -0.53, "r²SCAN+rVV10": -0.63, "range": "0.16 eV, 30% of their mean size", "signs": "agree"}, "in_rev-vdW-DF2": {"move_off_the_site_Å": 0.05, "height_over_the_clean_face's_outermost_atoms_Å": -0.05, "nearest_neighbours_Å": {"Mo": [2.63, 2.63, 2.76, 2.76, 2.76, 2.76, 3.02, 3.02, 3.13, 3.13]}, "bader_charge_e": 0.04, "largest_move_of_a_film_atom_Å": 0.04, "change_of_the_cell's_moment_μB": 2.6, "it_and_its_neighbours_Å": "Mn 0.00 0.00 -0.05; Mo -1.29 0.92 -2.15; Mo 1.30 -0.92 -2.15; Mo -2.59 -0.93 -0.01; Mo 0.01 2.76 -0.01; Mo -0.01 -2.76 -0.01; Mo 2.59 0.93 -0.01; Mo -1.27 -1.80 -2.11; Mo 1.28 1.80 -2.11; Mo -2.55 1.81 -0.01; Mo 2.55 -1.81 -0.01"}}, {"site_under_the_outermost_atoms_Å": 2.1, "the_guest_lies": "in the site", "formation_energy_eV": {"rev-vdW-DF2": -3.45, "RPBE": -2.84, "BEEF-vdW": -2.93, "r²SCAN+rVV10": -3.08, "range": "0.61 eV, 20% of their mean size", "signs": "agree"}, "energy_over_that_at_4.4_Å_eV": {"rev-vdW-DF2": -0.06, "RPBE": -0.04, "BEEF-vdW": -0.05, "r²SCAN+rVV10": -0.02, "range": "0.04 eV, of values near zero", "signs": "too near zero to tell"}, "in_rev-vdW-DF2": {"move_off_the_site_Å": 0.04, "height_over_the_clean_face's_outermost_atoms_Å": -2.17, "nearest_neighbours_Å": {"Mo": [2.66, 2.66, 2.7, 2.7, 2.71, 2.72, 2.72, 2.72, 3.03, 3.03, 3.11, 3.11, 3.12, 3.12]}, "bader_charge_e": 0.07, "largest_move_of_a_film_atom_Å": 0.08, "change_of_the_cell's_moment_μB": 2.1, "it_and_its_neighbours_Å": "Mn 0.00 0.00 -2.17; Mo -1.29 0.91 -0.02; Mo 1.29 -0.91 -0.02; Mo 1.28 -0.90 -4.37; Mo -1.28 0.91 -4.37; Mo 0.00 -2.71 -2.14; Mo 2.56 0.90 -2.14; Mo 0.00 2.71 -2.14; Mo -2.56 -0.90 -2.14; Mo -1.26 -1.78 -0.06; Mo 1.26 1.78 -0.06; Mo -1.28 -1.80 -4.36; Mo 1.28 1.81 -4.36; Mo -2.55 1.80 -2.14; Mo 2.55 -1.80 -2.14"}}, {"site_under_the_outermost_atoms_Å": 4.4, "the_guest_lies": "in the site", "formation_energy_eV": {"rev-vdW-DF2": -3.39, "RPBE": -2.8, "BEEF-vdW": -2.87, "r²SCAN+rVV10": -3.06, "range": "0.59 eV, 19% of their mean size", "signs": "agree"}, "in_rev-vdW-DF2": {"move_off_the_site_Å": 0.03, "height_over_the_clean_face's_outermost_atoms_Å": -4.4, "nearest_neighbours_Å": {"Mo": [2.7, 2.7, 2.72, 2.72, 2.72, 2.72, 2.73, 2.73, 3.1, 3.1, 3.12, 3.12, 3.13, 3.13]}, "bader_charge_e": 0.06, "largest_move_of_a_film_atom_Å": 0.05, "change_of_the_cell's_moment_μB": 2.3, "it_and_its_neighbours_Å": "Mn 0.00 0.00 -4.40; Mo -1.29 0.91 -6.60; Mo 1.29 -0.91 -6.60; Mo -2.57 -0.91 -4.39; Mo 2.57 0.91 -4.39; Mo 0.00 2.72 -4.39; Mo 0.00 -2.72 -4.39; Mo -1.28 0.91 -2.16; Mo 1.28 -0.91 -2.16; Mo -1.27 -1.80 -6.59; Mo 1.27 1.80 -6.59; Mo -2.55 1.80 -4.39; Mo 2.55 -1.80 -4.39; Mo -1.27 -1.80 -2.18; Mo 1.27 1.80 -2.18"}}], "run_times": ["rev-vdW-DF2 single points on a crystal at several volumes in VASP (1 atoms): 353 s on 16 vCPUs (AMD EPYC).", "RPBE single points on a crystal at several volumes in VASP (1 atoms): 25 s on 16 vCPUs (AMD EPYC).", "BEEF-vdW single points on a crystal at several volumes in VASP (1 atoms): 420 s on 16 vCPUs (AMD EPYC).", "r²SCAN+rVV10 single points on a crystal at several volumes in VASP (1 atoms): 94 s on 16 vCPUs (AMD EPYC).", "a search with the learned potential PET-MAD, 4 runs (48 atoms): 26 to 44 s each on 16 vCPUs (AMD EPYC, Intel Xeon).", "rev-vdW-DF2 relaxation of a slab in VASP, with the learned potential PET-MAD choosing the steps, 5 runs (48 atoms): 912 to 2,718 s each on 16 vCPUs (AMD EPYC, Intel Xeon).", "rev-vdW-DF2 single point on a slab in VASP, with Bader's charges by critic2, 4 runs (48 atoms): 1,016 to 2,590 s each on 16 vCPUs (AMD EPYC).", "RPBE, BEEF-vdW and r²SCAN+rVV10 single points on a slab in VASP, 4 runs (48 atoms): 4,160 to 12,923 s each on 16 vCPUs (AMD EPYC).", "rev-vdW-DF2 test for spin in VASP (48 atoms): 1,898 s on 16 vCPUs (AMD EPYC).", "rev-vdW-DF2 relaxation of a molecule, and its single points in four functionals, in VASP, 2 runs (1 to 2 atoms): 132 to 882 s each on 16 vCPUs (AMD EPYC)."]}